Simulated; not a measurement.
{"formula": "NiSnTaO6", "space_group": "P4_2nm", "property": "magnetic ground state among collinear orders", "method": {"name": "r²SCAN+U (U = 2.4 eV on Ni)", "program": "dft", "known_error": "On oxides and halides with a U in our tests, it told rightly whether a magnet has a net moment or is an antiferromagnet in 158 of 184, missed measured ordered moments by 0.3 μB on average, and gave an order to 10 of 11 that really have none. Its competing phases and elements may have used one too. Put on one zero, their energies agreed within 0.13 meV per atom in nine of ten, but about one magnetic run in fifty ended in another state."}, "notes": ["The moments are spins alone, and a site's is that within a sphere whose radius is about 0.4 of its atom's shortest bond.", "A label such as O1 counts that element's sites, in the structure's order.", "The values with spin–orbit coupling rest on a further run, with no atom moved and the spins started along c. All the others leave it out.", "In our tests on oxides, the gap in r²SCAN with a U missed measured ones by 0.5 eV on average, and was about as often too wide as too narrow."], "caution": "Some of these results are doubtful; see the notes after them.", "structure": {"cell": {"a": 4.704, "c": 9.103}, "sites": [["Ni", "2a", 0, 0, 0], ["Sn", "2a", 0, 0, 0.3329], ["Ta", "2a", 0, 0, 0.6646], ["O", "4c", 0.1877, 0.1877, 0.8354], ["O", "4c", 0.1951, 0.1951, 0.1599], ["O", "4c", 0.1965, 0.1965, 0.5067]], "relaxed_in": "r²SCAN+U (U = 2.4 eV on Ni)", "starting_structure": "a calculated one from the Alexandria database"}, "values": {"magnetic_order": "ferromagnetic", "kind_of_order_is_decided_in_this_method": true, "net_moment_μB_per_formula_unit": 1.0, "magnetisation_T": 0.12, "site_moments_μB": {"Ni": 1.14, "O1": -0.07, "O2": -0.07, "O3": 0.03}, "with_spin_orbit": {"sizes_of_spin_moments_μB": {"Ni": 1.14}, "net_spin_moment_μB_per_formula_unit": 1.0}, "without_it_on_the_same_k_points": {"sizes_of_spin_moments_μB": {"Ni": 1.14}, "net_spin_moment_μB_per_formula_unit": 1.0}, "list_of_orders": [{"order": "parallel spins", "energy_meV_per_magnetic_atom": 0}, {"order": "spins opposed in all of the Ni–Ni pairs at 4.70 Å and half at 5.64 Å", "energy_meV_per_magnetic_atom": 2.6}, {"order": "spins opposed in none of the Ni–Ni pairs at 4.70 Å and half at 5.64 Å", "energy_meV_per_magnetic_atom": 11.5}, {"order": "spins opposed in half of the Ni–Ni pairs at 4.70 Å and half at 5.64 Å", "energy_meV_per_magnetic_atom": 12.5}]}, "ground_state": {"method": "r²SCAN+U", "program": "dft", "energy_above_hull_meV_per_atom": 105}, "notes_on_the_results": {"notes": ["By their coarse meshes of k-points, the list's energies can be several meV off.", "This is the lowest state found from eight collinear starts. The list's distances and energies, per Ni, are from rougher runs with fewer k-points, on the structure relaxed from parallel spins. With the full k-points, and relaxed only where that promised a gain, the best other state lies 2.6 meV per Ni higher. The best other state turns over less often than the simplest orders do, as with two layers up and two down, or unevenly, as with one spin in four. Against parallel spins, the lowest of the simplest lies at +12.8 meV per Ni with the full k-points. The list leaves out further states, from +14.5 up.", "The electrons with a U may settle in several states, and this is the lowest that a search found in this cell."]}}